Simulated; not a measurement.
{"film": "amorphous Si₄O₅N₂", "guest": "W", "charge": "+1", "method": "Plane-wave PAW DFT in our DFT code, at Γ, in fixed periodic cells with one added atom of the guest. Many starts were proposed by a learned potential, and r²SCAN found every structure here, with a cutoff of 330 eV, coarse grids and a held total spin. Energies are single points at those structures, with a free spin and the program's search for lower electronic states, in r²SCAN, r²SCAN+rVV10 and PBEsol at 570 eV, and in HSE06 and DD-PBE0 at 510 eV. (The cutoffs are smooth, and the program's warnings quote their upper ends, 10% higher.) Another method may prefer another site, spin or path than r²SCAN's. DD-PBE0 is PBE0 with 1/ε∞ of exact exchange, here 0.39. A full shell with a wide gap was tested for a magnetic state only in r²SCAN. There is no spin–orbit coupling, and no thermal or zero-point term. A cell's highest filled and lowest empty Kohn–Sham levels are given where they lie at the guest, shifted for its images, which can put them outside the gap.", "cells": "The film is modelled by 6 periodic cells, with no surface, which were chosen from 32 for a low energy, a wide gap and few dangling bonds. First learned NEP potentials quenched them from the melt at a median rate of about 4 K/ps and a chosen density, with springs against gas molecules, and the learned PET-MAD-S 1.6 annealed those. r²SCAN, in an earlier build of our DFT code, then aged each by keeping whichever of over 100 local disturbances lowered it, and r²SCAN+rVV10 relaxed it to zero stress. This record uses 2 of them.", "check_against_measurements": "This film and charge haven't been checked. In the method's main check, which it missed, singly charged ions' barriers in SiO₂ and As₂Se₃ were about a quarter too low. Six looser comparisons were from 56% too low to 31% too high, and four disputed or doubtful measurements were missed by factors of 2 to 9.", "known_errors": "Cells' barriers scatter by a median 21% of their mean. A missed chain leaves a barrier too high, and a missed site too low. Searched twice as hard from another seed, 11 barriers under 2.8 eV moved by a mean of 7% (37% at worst). Higher ones are usually too high: 11 moved by a mean of 12% (39% at worst), mostly downwards. The RPA, at r²SCAN's structures, differed from 113 full shells' barriers by a mean of 4%, and VASP's r²SCAN from 14 barriers by 1%. In cells four times as large, 9 barriers at charge +1 moved by a mean of 1.4%, and 3 other saddles weren't found again. Real films have rarer and deeper traps, and other defects, than a few small cells do.", "film_alone": {"atoms_in_a_cell": {"N": 20, "O": 50, "Si": 40}, "density_g_per_cm3": 2.5, "r²SCAN_permittivity_at_Γ_as_a_median_of_three_cells": {"static": 4.71, "optical": 2.55}, "gap_at_Γ_eV": {"r²SCAN": 4.7, "r²SCAN+rVV10": 4.6, "PBEsol": 4.09, "HSE06": 5.65, "DD-PBE0": 7.7}}, "definitions": "A cell's barrier is the highest top on the lowest chain of hops found that takes the guest from its lowest site to a site at least 10 Å away, and counts from the lowest site. The search, in r²SCAN, pulled the guest from the low sites in many directions, ran elastic bands between some of them, converged the saddles that mattered, and relaxed to both sides of each. The other methods were run only at the first site and r²SCAN's one or two highest tops, so they can miss their own highest. It's that atom's own barrier, with no field and no other defect. The charge is the whole cell's, and the barrier has no correction for its images. The film's strain energy is that of its atoms as they stand, with the guest taken away, over the untouched film. Its lasting change compares the last site with the first, each emptied and relaxed. Two of the film's atoms count as bonded up to 0.33 Å over their covalent radii's sum, unless both are Si, Ge, B or P and they share two or more N, O or C neighbours. A bond is listed as broken or made only if their distance also changes by over 0.5 Å, and a metal's contacts with metals, Si or Ge aren't listed.", "this_charge's_mean_energy_over_the_stablest_at_mid-gap_eV": {"r²SCAN": 0.52, "HSE06": 0.36}, "mean_barrier_eV": {"r²SCAN": 3.48, "r²SCAN+rVV10": 3.45, "PBEsol": 3.17, "HSE06": 3.56, "DD-PBE0": 3.67}, "methods_spread_percent_of_r²SCAN's": 14, "methods_agree_on_the_cells'_order": true, "rates": {"about": "log₁₀ of the rate a second of such a move, from each method's mean barrier, with an assumed prefactor of 10¹³ a second, no field, and the film and the charge unchanged. An error of 0.2 eV is 1.5 powers of ten at 400 °C.", "100 °C": {"r²SCAN": -34.0, "r²SCAN+rVV10": -33.6, "PBEsol": -29.8, "HSE06": -35.1, "DD-PBE0": -36.6, "r²SCAN's_slowest_and_fastest_cells": [-37.6, -30.3]}, "400 °C": {"r²SCAN": -13.1, "r²SCAN+rVV10": -12.8, "PBEsol": -10.7, "HSE06": -13.7, "DD-PBE0": -14.5, "r²SCAN's_slowest_and_fastest_cells": [-15.0, -11.0]}}, "by_cell": {"cell 1": {"search": "3 paths that a learned potential proposed, 710 pulls (83 of them drawing together atoms of the film that had lost a bond) and 23 bands met 246 sites and 62 converged saddles, in 22,524 force calls, of which the last 7,419 gained little or nothing.", "barrier_eV": {"r²SCAN": 3.21, "r²SCAN+rVV10": 3.18, "PBEsol": 3.02, "HSE06": 3.29, "DD-PBE0": 3.32}, "r²SCAN": {"lowest_site": {"film's_bonds_changed": {"broken": {"Si–N": 1}}, "neighbours_Å": "N 1.95, N 2.42, Si 2.48, N 2.66", "guest's_Bader_charge_e": 1.12, "cell's_moment_μB": 3.0, "guest's_Hirshfeld_moment_μB": 2.63, "highest_filled_level": {"over_the_film's_valence_edge_eV": 0.76, "share_on_the_guest": 0.7}, "lowest_empty_level": {"over_the_film's_valence_edge_eV": 2.59, "share_on_the_guest": 0.6}, "film's_strain_energy_eV": 3.96, "atoms_within_3.6_Å_of_the_guest_xyz": "N -0.47 -0.02 1.89; N 0.51 -1.02 -2.13; Si -1.38 -2.02 0.36; N -0.58 1.69 -1.97; O -2.16 2.08 0.06; Si -0.20 0.32 -3.06; O -2.71 -1.15 0.91; Si -2.22 -0.23 2.16; Si -2.29 1.98 -1.56; N -1.55 -2.82 -1.15; Si -0.33 -2.62 -2.29"}, "highest_top": {"distance_from_the_lowest_site_Å": 6.9, "film's_bonds_changed_since_then": {"made": {"Si–N": 1}}, "neighbours_Å": "O 2.06, N 2.35, Si 2.54, O 2.55, N 2.59", "guest's_Bader_charge_e": 0.88, "cell's_moment_μB": 3.0, "guest's_Hirshfeld_moment_μB": 2.52, "highest_filled_level": {"over_the_film's_valence_edge_eV": 1.26, "share_on_the_guest": 0.49}, "lowest_empty_level": {"over_the_film's_valence_edge_eV": 2.95, "share_on_the_guest": 0.56}, "film's_strain_energy_eV": 2.59, "atoms_within_3.6_Å_of_the_guest_xyz": "O -1.89 0.41 -0.72; N -1.24 -1.96 -0.36; Si -0.64 0.35 2.43; O 2.18 -1.21 0.53; N -0.54 2.04 1.50; Si 1.40 -1.60 1.99; O 0.90 -0.27 2.78; Si -2.49 -1.07 -1.25; Si -1.49 -2.31 1.41; N -2.10 -0.87 2.12; Si -2.02 1.89 -1.47; N -0.46 2.33 -2.07; O 0.08 -2.58 1.80; O 1.11 -3.28 -0.93; Si -0.49 -3.42 -0.99"}, "hops": [{"top_eV": 2.5, "neighbours_at_the_top_Å": "N 2.23, N 2.32, N 2.44, N 2.45, Si 2.49, Si 2.56, N 2.72", "next_site_eV": 2.13, "neighbours_there_Å": "N 2.16, N 2.30, Si 2.40, O 2.41", "guest_moves_Å": 3.6, "film's_largest_move_Å": 1.5, "lesser_sites_passed": 2}, {"top_eV": 2.41, "neighbours_at_the_top_Å": "N 2.06, O 2.22, Si 2.34, O 2.84, N 2.91", "next_site_eV": 1.59, "neighbours_there_Å": "N 2.04, O 2.24, O 2.27, Si 2.37", "guest_moves_Å": 1.6, "film's_largest_move_Å": 0.7}, {"top_eV": 2.23, "neighbours_at_the_top_Å": "N 2.03, O 2.14, Si 2.45", "next_site_eV": 1.23, "neighbours_there_Å": "N 2.01, O 2.18, O 2.22, Si 2.36", "guest_moves_Å": 1.3, "film's_largest_move_Å": 0.7}, {"top_eV": 3.1, "neighbours_at_the_top_Å": "N 2.15, O 2.31, N 2.47, O 2.50", "next_site_eV": 2.21, "neighbours_there_Å": "N 2.02, O 2.04, Si 2.32, O 2.35, N 2.81", "guest_moves_Å": 1.7, "film's_largest_move_Å": 1.0, "lesser_sites_passed": 2}, {"top_eV": 3.21, "neighbours_at_the_top_Å": "O 2.06, N 2.35, Si 2.54, O 2.55, N 2.59", "next_site_eV": 1.62, "neighbours_there_Å": "O 1.91, N 2.27, O 2.36, Si 2.48, O 2.75", "guest_moves_Å": 1.7, "film's_largest_move_Å": 1.0}, {"top_eV": 3.02, "top_is": "the highest point of a pull or a band, as no saddle converged", "neighbours_at_the_top_Å": "O 2.17, N 2.17, O 2.47, Si 2.56, O 2.71", "next_site_eV": 2.65, "neighbours_there_Å": "O 1.88, O 2.14, O 2.33, Si 2.49, O 2.53, O 2.58", "guest_moves_Å": 2.6, "film's_largest_move_Å": 1.0, "lesser_sites_passed": 3}], "film's_bonds_changed_at_the_end": {"broken": {"Si–O": 1}, "made": {"Si–N": 1}}, "lasting_change_in_the_film_eV": 0.0}}, "cell 2": {"search": "9 paths that a learned potential proposed, 480 pulls (80 of them drawing together atoms of the film that had lost a bond) and 19 bands met 148 sites and 45 converged saddles, in 16,568 force calls, of which the last 7,660 gained little or nothing.", "barrier_eV": {"r²SCAN": 3.74, "r²SCAN+rVV10": 3.72, "PBEsol": 3.32, "HSE06": 3.83, "DD-PBE0": 4.01}, "r²SCAN": {"lowest_site": {"film's_bonds_changed": {"broken": {"Si–N": 1}}, "neighbours_Å": "N 1.99, O 2.33, O 2.34, Si 2.52, O 2.77", "guest's_Bader_charge_e": 1.24, "cell's_moment_μB": 3.0, "guest's_Hirshfeld_moment_μB": 2.59, "highest_filled_level": {"over_the_film's_valence_edge_eV": -0.03, "share_on_the_guest": 0.71}, "lowest_empty_level": {"over_the_film's_valence_edge_eV": 1.98, "share_on_the_guest": 0.6}, "film's_strain_energy_eV": 3.51, "atoms_within_3.6_Å_of_the_guest_xyz": "N -1.76 0.74 -0.56; O 1.84 -0.42 1.38; O 1.58 -1.60 -0.66; Si 0.66 2.25 0.91; O -1.17 -2.37 0.85; Si -3.07 -0.45 -0.41; Si 2.81 -1.48 0.49; N -0.02 -1.58 -2.83; O 1.19 1.86 2.42; Si -1.96 2.11 -1.64; Si 1.59 -1.95 -2.31; O 1.84 2.90 0.03; O -0.55 2.39 -2.41; O -3.19 -0.81 1.17; Si 2.16 0.63 2.68"}, "highest_top": {"distance_from_the_lowest_site_Å": 9.4, "film's_bonds_changed_since_then": {"broken": {"Si–O": 1}, "made": {"Si–N": 1}}, "neighbours_Å": "O 1.85, O 2.01, Si 2.40, O 2.40, N 2.57, Si 2.89", "guest's_Bader_charge_e": 1.2, "cell's_moment_μB": 1.0, "guest's_Hirshfeld_moment_μB": 0.71, "highest_filled_level": {"over_the_film's_valence_edge_eV": 0.77, "share_on_the_guest": 0.67}, "lowest_empty_level": {"over_the_film's_valence_edge_eV": 2.24, "share_on_the_guest": 0.68}, "film's_strain_energy_eV": 6.96, "atoms_within_3.6_Å_of_the_guest_xyz": "O -1.32 -0.21 -1.27; O 0.29 1.80 0.84; Si 2.00 -1.30 -0.26; O 2.24 0.06 0.87; N -1.24 -2.20 0.46; Si -1.59 -1.83 -1.22; Si 2.01 1.65 1.03; Si 0.23 -2.43 1.55; N 1.83 -2.53 0.90; O 0.33 -1.56 2.92; Si -0.70 3.18 0.83; O -0.49 -2.57 -2.12; O 2.52 2.35 -0.29"}, "hops": [{"top_eV": 1.87, "neighbours_at_the_top_Å": "N 1.86, O 2.23, Si 2.58, Si 2.61, O 2.72", "next_site_eV": 0.39, "neighbours_there_Å": "N 1.95, O 2.18, Si 2.44, O 2.69", "guest_moves_Å": 0.9, "film's_largest_move_Å": 1.4}, {"top_eV": 1.03, "neighbours_at_the_top_Å": "N 1.92, O 2.31, Si 2.43, O 2.70, O 2.74", "next_site_eV": 0.86, "neighbours_there_Å": "N 2.03, O 2.21, O 2.23, O 2.30, Si 2.37, O 2.88", "guest_moves_Å": 2.1, "film's_largest_move_Å": 0.5}, {"top_eV": 3.6, "neighbours_at_the_top_Å": "O 2.15, O 2.20, N 2.23, O 2.40, O 2.86, Si 2.92", "next_site_eV": 2.63, "neighbours_there_Å": "N 2.08, O 2.15, O 2.20, O 2.40, Si 2.43", "guest_moves_Å": 2.8, "film's_largest_move_Å": 1.0, "lesser_sites_passed": 2}, {"top_eV": 3.55, "neighbours_at_the_top_Å": "O 2.09, O 2.26, O 2.27, Si 2.45, N 2.50, O 2.60", "next_site_eV": 2.12, "neighbours_there_Å": "O 1.86, O 2.11, Si 2.47, O 2.62", "guest_moves_Å": 2.8, "film's_largest_move_Å": 1.3, "lesser_sites_passed": 3}, {"top_eV": 3.74, "neighbours_at_the_top_Å": "O 1.85, O 2.01, Si 2.40, O 2.40, N 2.57, Si 2.89", "next_site_eV": 2.46, "neighbours_there_Å": "O 1.92, N 2.04, O 2.19, Si 2.49, O 2.66, Si 2.72", "guest_moves_Å": 3.1, "film's_largest_move_Å": 0.7, "lesser_sites_passed": 1}], "film's_bonds_changed_at_the_end": {"broken": {"Si–N": 1, "Si–O": 1}, "made": {"Si–N": 1}}, "lasting_change_in_the_film_eV": 0.0}}}, "doubts": ["Some of these results are doubtful; see the notes after them."], "notes_on_the_results": {"doubts": ["At the highest top in cell 2, the state in r²SCAN, r²SCAN+rVV10 and PBEsol has a moment of about 1 μB, but the structure was found with 3."]}, "run_times": ["further relaxations at one charge, in r²SCAN at the searches' cutoff, in our DFT code, 2 runs (111 atoms): 170 to 218 s each on one H100.", "a stretch of the search for hops, in r²SCAN at the searches' cutoff, in our DFT code, 5 runs (111 atoms): 624 to 3,080 s each on one H100.", "searches for saddles and their ends with a learned potential, and not DFT, 4 runs (111 atoms): 523 to 690 s each on one shared H100.", "saddles from proposed paths, in r²SCAN at the searches' cutoff, in our DFT code, 2 runs (111 atoms): 206 to 378 s each on one H100.", "bands that could complete a lower chain, in r²SCAN at the searches' cutoff, in our DFT code, 3 runs (111 atoms): 98 to 280 s each on one H100.", "single points in r²SCAN, with the search for lower states, in our DFT code, 6 runs (110 to 111 atoms): 241 to 717 s each on 8 vCPUs (AMD EPYC 9755, Intel Xeon 6975P-C).", "single points in r²SCAN, then r²SCAN+rVV10, then PBEsol, with the search for lower states, in our DFT code, 6 runs (111 atoms): 158 to 749 s each on 8 vCPUs (AMD EPYC 9755, Intel Xeon Platinum 8488C).", "single points in HSE06, then DD-PBE0, with the search for lower states, in our DFT code, 6 runs (111 atoms): 33 to 62 s each on one H100.", "relaxations of the film with the guest taken out, in r²SCAN at the searches' cutoff, in our DFT code, 2 runs (110 atoms): 202 to 219 s each on 4 vCPUs (AMD EPYC 9755)."]}